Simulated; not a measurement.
{"title": "A matched pair for the selective deposition of HfO₂: HfCp(NMe₂)₃, with SiMe₂(nOct)(NMe₂) as the inhibitor, on W(110) and on Si₃N₄", "precursor": "HfCp(NMe₂)₃ [(cyclopentadienyl)tris(dimethylamido)hafnium]", "inhibitor": "SiMe₂(nOct)(NMe₂) [(dimethylamino)dimethyl(octyl)silane]", "co-reactant": "H₂O [water]", "series": ["Selective deposition: each precursor, after SiMe₂(nOct)(NMe₂) [(dimethylamino)dimethyl(octyl)silane], on two surfaces. The first is bare W(110), and the second is amorphous Si₃N₄ with 4.3 NH₂ and 4.3 NH per nm²", "Selective deposition: HfCp(NMe₂)₃ [(cyclopentadienyl)tris(dimethylamido)hafnium], after each inhibitor, on two surfaces. The first is bare W(110), and the second is amorphous Si₃N₄ with 4.3 NH₂ and 4.3 NH per nm²"], "method": "Plane-wave PAW DFT, on periodic slabs. Learned potentials quenched any glass and proposed the poses and paths, and r²SCAN+rVV10 refined the lowest, so it gives the structures, bond lengths and charges. The other functionals' energies are single points on those structures, with hybrids only where the slab has a gap. A lower pose or path may exist, and only a few sorts of first reaction were searched. On a layer those were up to three sorts at what is left of the surface, and one attack on the inhibitor.", "known_errors": "Such calculations failed our test of whether they predict a measured selectivity. A kinetic rule, which we fixed beforehand, turned their energies into a call of growth on one surface, on the other, or with no selectivity. It was right for 22 of 50 published cases (44%), where always saying “no selectivity” is right for 25. Of the 25 selective cases it got 6 and had 3 backwards, and it called 9 of the other 25 selective. Where all the functionals agreed it was right for 19 of 38. On 24 further cases it got 11, as does that same guess. This tests the slabs, the energies and that rule together, and says nothing of any one energy's accuracy. The simpler comparisons of rates that are given here weren't tested themselves, and neither they nor the methods' agreement should be read as a forecast of whether or where a film grows. Each surface is one small, ideal patch, which is taken to stay as it is. A rate is that of the most reactive site that was found, however scarce, so a face with few such sites can seem as reactive as one with many. Steps, grain boundaries, dirt, later reactions, the precursor's decomposition in the gas and the growth of nuclei are left out, so a ratio of first steps' rates isn't a film's selectivity. This method's transition states missed our check against measurements: r²SCAN+rVV10 put 18 of 19, mostly of small molecules on silicon and metals, lower against the gas than experiments do, and was off by 0.38 eV on average (76% of their mean size, or 3.7 decades in a rate at 250 °C), and rev-vdW-DF2 by 0.30 eV (59%). A second check judged r²SCAN+rVV10's mean errors by pass marks that we fixed beforehand. Its measurements are mostly of small molecules, and its desorptions mostly of weakly bound ones, near 200 K. The 55 free-energy barriers to desorption from metals were 22% off, mostly too high, which passes, but is no better than guessing one value for all (rev-vdW-DF2 was 30% off, mostly too low, and misses). Without Au and Ag r²SCAN+rVV10's error is 32%, which would miss. The 31 on bare oxides and graphite were 18% off, which passes (rev-vdW-DF2 was 29% off, and misses). The 20 prefactors of desorption were 1.5 decades off, mostly too high, which only just passes, but is no better than guessing one value for all. The 16 free-energy barriers to a first reaction on metals were 26% off, mostly too low, which misses (rev-vdW-DF2 was 26% off, mostly too low, and misses). The 14 free-energy barriers to a layer's decomposition on metals were 51% off, mostly too high, which misses, and is no better than guessing one value for all (rev-vdW-DF2 was 50% off, and misses). The worst was four times too high, in a perfect layer that left its fragments no free site, and 3 more layers gave no value. The 10 chances that a precursor reacts at a collision were 4.2 decades off, too high in 8, which misses, and is no better than guessing one value for all (rev-vdW-DF2 was 4.0 decades off, too high in 8, and misses). About half of those references are our estimates from the dose that saturates a face, whereas the calculation is for its best site. The 12 chances that H₂ or CH₄ reacts at a collision with a metal were 1.6 decades off, too high in 12, which passes (rev-vdW-DF2 was 1.0 decades off, too high in 10, and passes). The 43 full layers' densities were 27% off, which misses. On metals the outcome was right for 42 of 43 molecules that react on heating, and 18 of 27 that leave whole, which misses. Another 5 of its slowest cases hadn't ended. No rate was checked for a precursor of Mo, Ru or Hf, on a native oxide, or for any precursor on a layer. The Si₃N₄ slab isn't in its lowest form. The values here count from the slab as it was prepared, unless they say otherwise.", "definitions": "Energies are electronic ones, in eV, with no zero-point term. A binding energy, a top and a reaction energy count from the surface and the molecule apart, and are negative where they lie lower. A reaction's top is its highest saddle, or what stands in for one, and its products may lie higher still. Its barrier is that top above the whole molecule's bound state, as it's given. No barrier was searched between that state and the gas or a path's start, so the desorption barrier is taken as the binding's size. A reaction's values are those of the site where its path was followed, and its product may lie lower at another. A table of the fastest reaction's rates takes each method's own fastest at each temperature. But on a layer each reaction's way in from the gas was followed too, and gives the top where it's the harder step. A layer's loss counts from the intact layer, with any co-reactant apart. It's that of one of the better-held molecules, so a weaker one may go sooner, and the last ones later. A method that has no value for it is given r²SCAN+rVV10's in the fates. Those and the uptakes are a freshly dosed layer's, before any co-reactant. A star marks what is bound to the surface, and ·H a molecule or ligand that has taken up a hydrogen.", "rates": {"about": "Rates are by transition-state theory, from each named method's energies on r²SCAN+rVV10's structures, with a value for each temperature. The spread is the range of the methods' logarithms. rev-vdW-DF2 and optB88-vdW are close kin, so their agreement shows little. Gases are ideal, with their translation, rigid rotation, symmetry number and spin. Calculated vibrations are r²SCAN+rVV10's harmonic ones, of the whole molecule and of the surface's light atoms that it engages. A small imaginary one counts as real, and any under 50 cm⁻¹ is raised to that. Estimated vibrations come from a rule of ours, which turns a gas's rigid motions into soft vibrations and is fitted to calculated ones, so their prefactors are only typical ones. On 919 calculated states, most of them outside that fit, it misses the free energy's thermal part by 12% on average (about 13-fold in a rate at 280 °C), and by far more with bulky ligands, so it's shifted to match a like calculated state where there is one. For a bulky precursor that is bonded or reacting on an insulator's layer, that shift instead comes from fits of ours to how tightly its structure is held, made on about 4,000 calculated states. With each face left out in turn, they miss those states' thermal part by 5% on average (about threefold in a rate at 250 °C). They're less sure in the most crowded states, and at a top that is no saddle. On a conductor's layer the same fits are used, and are less sure, since they were made on insulators. They're corrected there by half of their mean miss on the clean face, for that precursor or else for others. Every site is taken to cover 0.2 nm², to match the calculated one, to ignore its neighbours and to trap each molecule that strikes it while it's empty. Desorption follows from that by detailed balance. “At once” marks a constant over kT/h, about 10¹³ s⁻¹, where this theory fails and no spread is given. A reaction's rate is how fast an unreacted site is converted for good, if that were its only reaction. A product can fall back until its by-product leaves, or until a further step uses it up, which is assumed to take a second. Only the time that a site spends unreacted is counted, so a rate can exceed that step's. A layer's group that leaves as a molecule counts as lost only once it's in the gas. An H atom that splits off an arriving molecule on a metal is assumed not to return. The rate includes the wait for a molecule, so it can't exceed the collisions, and methods that all reach that limit may still differ on the barrier. Tunnelling, other conformers and a weakly bound molecule's free gliding are left out, so the spread isn't the whole error. These are single steps on an ideal face, and not rates of growth.", "celsius": [150, 250, 350], "pressures_Pa": {"precursor": 10, "inhibitor": 100, "co-reactant": 100}}, "surfaces": {"W(110)": {"is": "bare W(110)", "work_function_eV": {"r²SCAN+rVV10": 4.99}}, "Si₃N₄": {"is": "amorphous Si₃N₄ with 4.3 NH₂ and 4.3 NH per nm²", "note": "This is one patch of 1.2 nm² of one glass, whose sites differ from each other and from other patches'. Its top has tetrahedra that share an edge, which may be unusually reactive.", "slab's_band_edges_from_the_vacuum_eV": {"r²SCAN+rVV10": {"highest_filled": -4.53, "lowest_empty": -0.76}, "HSE06-D3(BJ)": {"highest_filled": -5.15, "lowest_empty": -0.75}}}}, "precursor_on_the_clean_surfaces": {"W(110)": {"cell": "1.13 nm², 64 atoms before the gas, 3×3 k-points and 510 eV", "doubts": ["Some of these results are doubtful; see the notes after them."], "whole_molecule": {"held_by": "3 bonds between its Hf and the face's W, 7 bonds between its C and the face's W and 2 bonds between its N and the face's W", "shortest_distances_Å": {"its Hf to the face's W": 2.91, "its C to the face's W": 2.22, "its N to the face's W": 2.3}, "its_most_stretched_bond": "Hf–C, by 90%", "bader_charge_of_the_bound_molecule_e": -1.34, "binding_energy_eV": {"r²SCAN+rVV10": -4.46, "rev-vdW-DF2": -3.85, "optB88-vdW": -3.6, "spread": "0.86 eV (19%)"}, "vibrations": "calculated", "desorption": {"log10_prefactor_per_second_at_250_C": 22.3, "log10_rate_constant_per_second": {"r²SCAN+rVV10": [-31.5, -21.2, -14.2], "rev-vdW-DF2": [-24.2, -15.3, -9.3], "optB88-vdW": [-21.2, -12.9, -7.2], "spread": [10.3, 8.3, 7.0]}}}, "fastest_reaction_by_r²SCAN+rVV10_at_250_C": {"equation": "HfCp(NMe₂)₃ → C₁₁H₂₂HfN₃* + H*, by C–H scission", "doubts": ["Its top is the highest structure on the lowest way through all that DFT's search calculated, and may be no true saddle.", "Some of these results are doubtful; see the notes after them."], "sort": "scission of one of its C–H bonds", "lengths_at_its_top_Å": {"C–H, parting": 1.48}, "bader_charge_of_the_gas's_atoms_at_its_end_e": -2.16, "barrier_eV": {"r²SCAN+rVV10": 0.51, "rev-vdW-DF2": 0.52, "optB88-vdW": 0.62, "spread": "0.11 eV (22%)"}, "vibrations": "calculated", "log10_prefactor_per_second_at_250_C": 12.9, "notes_on_the_results": {"doubts": ["An approximate top stands in for its transition state, so its rate is rough.", "On its path the molecule comes near its periodic image, so the values include that contact."]}}, "log10_rate_of_the_fastest_reaction_per_site_per_second": {"r²SCAN+rVV10": [4.1, 4.1, 4.0], "rev-vdW-DF2": [4.1, 4.1, 4.0], "optB88-vdW": [4.1, 4.1, 4.0], "spread": [0.0, 0.0, 0.0]}, "other_reactions": [{"equation": "HfCp(NMe₂)₃ → Hf(C₅H₅)(NMe₂)₂* + NMe₂*", "doubts": ["Some of these results are doubtful; see the notes after them."], "notes_on_the_results": {"doubts": ["On its path the molecule comes near its periodic image, so the values include that contact.", "Its reaction energy is that of a lower form of the product, to which no way was calculated."]}}, {"equation": "HfCp(NMe₂)₃ → Hf(NMe₂)₃* + C₅H₅*", "no_result": "DFT followed it, but its top, its product or its rate was unsound, so its values are left out. As calculated it wasn't clearly faster than those that are given, though it might be."}], "notes_on_the_results": {"doubts": ["The bound molecule comes within 2.2 Å of its periodic image, so its energy includes that contact.", "The bound molecule has a bond far longer than in the gas (Hf–C, by 90%), so it's only loosely called whole. Its binding, and the barriers that count from it, are those of a molecule that has already opened or partly come apart."]}}, "Si₃N₄": {"cell": "1.16 nm², 105 atoms before the gas, 1×1 k-points and 510 eV", "doubts": ["Some of these results are doubtful; see the notes after them."], "whole_molecule": {"held_by": "1 hydrogen bond between its N and the face's H", "shortest_distances_Å": {"its N to the face's H": 2.15}, "bader_charge_of_the_bound_molecule_e": 0.0, "binding_energy_eV": {"r²SCAN+rVV10": -1.09, "rev-vdW-DF2": -0.96, "optB88-vdW": -1.28, "HSE06-D3(BJ)": -1.22, "ωB97M-V": -1.21, "spread": "0.32 eV (29%)"}, "vibrations": "calculated", "desorption": {"log10_prefactor_per_second_at_250_C": 19.2, "log10_rate_constant_per_second": {"r²SCAN+rVV10": [7.5, 9.8, 11.3], "rev-vdW-DF2": [9.1, 11.1, 12.3], "optB88-vdW": [5.3, 8.0, 9.8], "HSE06-D3(BJ)": [6.1, 8.6, 10.3], "ωB97M-V": [6.1, 8.6, 10.3], "spread": [3.8, 3.1, 2.5]}}}, "fastest_reaction_by_r²SCAN+rVV10_at_250_C": {"equation": "N–H* + HfCp(NMe₂)₃ → N–Hf(C₅H₅)(NMe₂)₂* + HNMe₂", "sort": "exchange of its NMe₂ with the face's N–H", "lengths_at_its_top_Å": {"N–H, parting": 1.25, "H–N, forming": 1.35, "Hf–N, forming": 2.56}, "barrier_eV": {"r²SCAN+rVV10": 0.61, "rev-vdW-DF2": 0.66, "optB88-vdW": 0.67, "HSE06-D3(BJ)": 0.62, "ωB97M-V": 0.67, "spread": "0.06 eV (10%)"}, "reaction_energy_with_the_by_product_in_the_gas_eV": {"r²SCAN+rVV10": -0.83, "rev-vdW-DF2": -0.72, "optB88-vdW": -0.96, "HSE06-D3(BJ)": -1.06, "ωB97M-V": -1.0, "spread": "0.34 eV (41%)"}, "desorption_barrier_of_the_by_product_eV": {"r²SCAN+rVV10": 0.34, "rev-vdW-DF2": 0.2, "optB88-vdW": 0.33, "HSE06-D3(BJ)": 0.26, "ωB97M-V": 0.4, "spread": "0.20 eV (59%)"}, "vibrations": "calculated", "log10_prefactor_per_second_at_250_C": 11.1}, "log10_rate_of_the_fastest_reaction_per_site_per_second": {"r²SCAN+rVV10": [1.5, 0.4, -0.4], "rev-vdW-DF2": [-0.6, -1.3, -1.8], "optB88-vdW": [3.0, 1.6, 0.7], "HSE06-D3(BJ)": [2.8, 1.5, 0.6], "ωB97M-V": [2.2, 1.0, 0.2], "spread": [3.6, 2.9, 2.5]}, "other_reactions": [{"equation": "N–H* + HfCp(NMe₂)₃ → N–Hf(NMe₂)₃* + CpH", "doubts": ["Some of these results are doubtful; see the notes after them."], "r²SCAN+rVV10": {"reaction_energy_with_the_by_product_in_the_gas_eV": -0.12}, "notes_on_the_results": {"doubts": ["On its path the molecule comes near its periodic image, so the values include that contact."]}}, {"equation": "HfCp(NMe₂)₃ → HfC₁₁H₂₃N₃*, with new covalent bonds", "no_result": "DFT followed it, but its top, its product or its rate was unsound, so its values are left out. As calculated it wasn't clearly faster than those that are given, though it might be."}], "notes_on_the_results": {"doubts": ["The search for poses also met a reacted state at about -1.5 eV in r²SCAN+rVV10, below the bound molecule and every product on the surface that is given. No path to it is given, so the molecule may be held more firmly than these values and rates suggest."]}}}, "inhibitor_on_the_clean_surfaces": {"W(110)": {"cell": "1.48 nm², 84 atoms before the gas, 3×3 k-points and 510 eV", "doubts": ["Some of these results are doubtful; see the notes after them."], "whole_molecule": {"held_by": "1 bond between its N and the face's W", "shortest_distances_Å": {"its N to the face's W": 2.42}, "its_most_stretched_bond": "Si–N, by 6%", "bader_charge_of_the_bound_molecule_e": -0.2, "binding_energy_eV": {"r²SCAN+rVV10": -2.25, "rev-vdW-DF2": -1.9, "optB88-vdW": -2.06, "spread": "0.35 eV (16%)"}, "vibrations": "calculated", "desorption": {"log10_prefactor_per_second_at_250_C": 21.6, "log10_rate_constant_per_second": {"r²SCAN+rVV10": [-5.8, -0.5, 3.0], "rev-vdW-DF2": [-1.6, 2.8, 5.8], "optB88-vdW": [-3.5, 1.3, 4.5], "spread": [4.2, 3.3, 2.8]}}}, "fastest_reaction_by_r²SCAN+rVV10_at_250_C": {"equation": "SiMe₂(nOct)(NMe₂) → C₁₂H₂₈NSi* + H*, by C–H scission", "doubts": ["Some of these results are doubtful; see the notes after them."], "sort": "scission of one of its C–H bonds", "lengths_at_its_top_Å": {"C–H, parting": 1.4}, "bader_charge_of_the_gas's_atoms_at_its_end_e": -1.14, "barrier_eV": {"r²SCAN+rVV10": 0.31, "rev-vdW-DF2": 0.32, "optB88-vdW": 0.42, "spread": "0.11 eV (35%)"}, "top_eV": {"r²SCAN+rVV10": -1.95, "rev-vdW-DF2": -1.58, "optB88-vdW": -1.64, "spread": "0.37 eV (19%)"}, "reaction_energy_eV": {"r²SCAN+rVV10": -3.09, "rev-vdW-DF2": -2.63, "optB88-vdW": -2.69, "spread": "0.46 eV (15%)"}, "vibrations": "calculated", "log10_prefactor_per_second_at_250_C": 12.2, "notes_on_the_results": {"doubts": ["On its path the molecule comes near its periodic image, so the values include that contact.", "Its reaction energy is that of a lower form of the product, to which no way was calculated."]}}, "log10_rate_of_the_fastest_reaction_per_site_per_second": {"r²SCAN+rVV10": [5.2, 5.2, 5.2], "rev-vdW-DF2": [5.2, 5.2, 5.2], "optB88-vdW": [5.2, 5.2, 5.2], "spread": [0.0, 0.0, 0.0]}, "other_reactions": [{"equation": "SiMe₂(nOct)(NMe₂) → SiC₁₁H₂₆N* + CH₃*", "doubts": ["Some of these results are doubtful; see the notes after them."], "r²SCAN+rVV10": {"top_eV": -1.66, "reaction_energy_eV": -3.45}, "notes_on_the_results": {"doubts": ["On its path the molecule comes near its periodic image, so the values include that contact.", "Its reaction energy is that of a lower form of the product, to which no way was calculated."]}}, {"equation": "SiMe₂(nOct)(NMe₂) → SiMe₂(nOct)* + NMe₂*", "doubts": ["Some of these results are doubtful; see the notes after them."], "r²SCAN+rVV10": {"reaction_energy_eV": -3.42}, "notes_on_the_results": {"doubts": ["Another proposed path, which might be lower, came to nothing in DFT.", "On its path the molecule comes near its periodic image, so the values include that contact.", "Its reaction energy is that of a lower form of the product, to which no way was calculated."]}}], "notes_on_the_results": {"doubts": ["The bound molecule comes within 2.9 Å of its periodic image, so its energy includes that contact."]}}, "Si₃N₄": {"cell": "2.33 nm², 210 atoms before the gas, 1×1 k-points and 510 eV", "whole_molecule": {"held_by": "1 hydrogen bond between its N and the face's H", "shortest_distances_Å": {"its N to the face's H": 2.21}, "bader_charge_of_the_bound_molecule_e": -0.02, "binding_energy_eV": {"r²SCAN+rVV10": -1.1, "rev-vdW-DF2": -0.96, "optB88-vdW": -1.34, "HSE06-D3(BJ)": -1.24, "ωB97M-V": -1.22, "spread": "0.38 eV (35%)"}, "vibrations": "calculated", "desorption": {"log10_prefactor_per_second_at_250_C": 20.2, "log10_rate_constant_per_second": {"r²SCAN+rVV10": [8.3, 10.6, 12.1], "rev-vdW-DF2": [10.0, 12.0, "at once"], "optB88-vdW": [5.5, 8.3, 10.2], "HSE06-D3(BJ)": [6.6, 9.2, 11.0], "ωB97M-V": [6.9, 9.4, 11.1], "spread": [4.5, 3.7, null]}}}, "fastest_reaction_by_r²SCAN+rVV10_at_250_C": {"equation": "N–H* + SiMe₂(nOct)(NMe₂) → N–SiMe₂(nOct)* + HNMe₂", "sort": "exchange of its NMe₂ with the face's N–H", "lengths_at_its_top_Å": {"N–H, parting": 1.67, "H–N, forming": 1.08, "Si–N, forming": 2.41}, "barrier_eV": {"r²SCAN+rVV10": 1.52, "rev-vdW-DF2": 1.43, "optB88-vdW": 1.45, "HSE06-D3(BJ)": 1.55, "ωB97M-V": 1.56, "spread": "0.13 eV (9%)"}, "top_eV": {"r²SCAN+rVV10": 0.42, "rev-vdW-DF2": 0.47, "optB88-vdW": 0.11, "HSE06-D3(BJ)": 0.32, "ωB97M-V": 0.34, "spread": "0.36 eV (86%)"}, "reaction_energy_with_the_by_product_in_the_gas_eV": {"r²SCAN+rVV10": -0.83, "rev-vdW-DF2": -0.75, "optB88-vdW": -1.03, "HSE06-D3(BJ)": -1.03, "ωB97M-V": -0.95, "spread": "0.28 eV (34%)"}, "desorption_barrier_of_the_by_product_eV": {"r²SCAN+rVV10": 0.55, "rev-vdW-DF2": 0.48, "optB88-vdW": 0.62, "HSE06-D3(BJ)": 0.57, "ωB97M-V": 0.62, "spread": "0.14 eV (25%)"}, "vibrations": "calculated", "log10_prefactor_per_second_at_250_C": 11.2}, "log10_rate_of_the_fastest_reaction_per_site_per_second": {"r²SCAN+rVV10": [-9.9, -8.8, -8.0], "rev-vdW-DF2": [-10.5, -9.2, -8.4], "optB88-vdW": [-6.5, -5.8, -5.5], "HSE06-D3(BJ)": [-8.7, -7.8, -7.1], "ωB97M-V": [-9.0, -8.0, -7.4], "spread": [4.0, 3.4, 2.9]}}}, "inhibitor_layers": {"W(110)": {"form": "a layer of SiC₁₁H₂₆N and CH₃ from SiMe₂(nOct)(NMe₂), held by Si–W and N–W bonds (SiMe₂(nOct)(NMe₂) → SiC₁₁H₂₆N* + CH₃*)", "molecules_in_the_cell": 2, "molecules_per_nm2": 1.3, "height_Å": 7.8, "bonds_to_the_face_of_its_largest_fragment": {"Si–W": {"for_each_molecule": 2.5, "mean_Å": 2.74}, "N–W": {"for_each_molecule": 1.0, "mean_Å": 2.27}}, "share_of_the_face_hidden_from_above": 0.95, "widest_opening_from_above_Å": 1.2, "widest_opening_with_one_missing_Å": 4.1, "energy_of_adding_the_first_eV": {"r²SCAN+rVV10": -3.66, "rev-vdW-DF2": -3.14, "optB88-vdW": -3.07, "spread": "0.59 eV (16%)"}, "loss_by_heat": {"equation": "C₁₁H₂₆NSi* → C₈H₁₇* + C₃H₉NSi*", "doubts": ["Only the scission of one of each molecule's Si–C bonds was searched. Its other bonds may part far sooner.", "Some of these results are doubtful; see the notes after them."], "top_eV": {"r²SCAN+rVV10": 0.61, "rev-vdW-DF2": 0.59, "optB88-vdW": 0.63, "spread": "0.04 eV (7%)"}, "reaction_energy_eV": {"r²SCAN+rVV10": -0.14, "rev-vdW-DF2": -0.09, "optB88-vdW": 0.03, "spread": "0.17 eV (121%)"}, "vibrations": "estimated", "log10_rate_of_crossing_its_top_per_molecule_per_second": {"r²SCAN+rVV10": [5.6, 7.1, 8.1], "rev-vdW-DF2": [5.9, 7.4, 8.4], "optB88-vdW": [5.4, 6.9, 8.0], "spread": [0.5, 0.5, 0.4]}, "notes_on_the_results": {"doubts": ["By r²SCAN+rVV10 at 250 °C its product mostly falls back, so its rate of crossing is an upper limit on its decomposing by this path.", "Its top has no imaginary vibration among the atoms that were moved, so it's very flat, or needs more of the face to move.", "Its saddle is very loose, or another motion's.", "In C₁₁H₂₆NSi* → C₈H₁₇* + C₃H₉NSi* nothing was followed to the gas. Its products lie where the path ended, which may be far above their lowest places. So the molecule may decompose nearly as fast as it crosses that top."]}}, "loss_by_H₂O": {"equation": "C₁₁H₂₆NSi* + H₂O → C₁₁H₂₇NOSi + H*", "doubts": ["Some of these results are doubtful; see the notes after them."], "top_eV": {"r²SCAN+rVV10": 1.06, "rev-vdW-DF2": 1.14, "optB88-vdW": 1.15, "spread": "0.09 eV (8%)"}, "reaction_energy_with_the_by_product_in_the_gas_eV": {"r²SCAN+rVV10": 1.11, "rev-vdW-DF2": 0.98, "optB88-vdW": 1.14, "spread": "0.16 eV (14%)"}, "vibrations": "calculated", "log10_rate_per_molecule_per_second": {"r²SCAN+rVV10": [-9.6, -7.4, -5.8], "rev-vdW-DF2": [-10.6, -8.2], "optB88-vdW": [-10.8, -8.3, -6.6]}, "notes_on_the_results": {"doubts": ["On its path the molecule comes near its periodic image, so the values include that contact.", "The layer is crowded, in that its weakest molecule gains 0.8 eV less than a lone one in r²SCAN+rVV10. Any one molecule's loss can relieve that, so a fast loss may only thin the layer."]}}}, "Si₃N₄": {"no_layer": "No layer was built, since by r²SCAN+rVV10 the whole molecule leaves within a second even at 100 °C, and no reaction that was found would leave a lasting product within an hour at 1 kPa and up to 400 °C."}}, "precursor_on_a_full_layer": {"W(110)": {"note": "These take the layer as given, though r²SCAN+rVV10 doesn't show it to stay at 150 or 250 or 350 °C.", "cell": "1.48 nm², with 170 atoms in the slab and its layer, 2×2 k-points and a cutoff of 510 eV", "not_searched": ["The clean face's reaction HfCp(NMe₂)₃ → Hf(NMe₂)₃* + C₅H₅* wasn't searched here."], "whole_molecule": {"held_by": "no bond or hydrogen bond, going by distances", "shortest_distances_Å": {"its H to an inhibitor's H": 2.17}, "height_of_its_Hf_above_the_undisturbed_layer's_highest_heavy_atom_Å": 0.4, "bader_charge_of_the_bound_molecule_e": 0.01, "binding_energy_eV": {"r²SCAN+rVV10": -0.96, "rev-vdW-DF2": -0.83, "optB88-vdW": -1.21, "spread": "0.38 eV (40%)"}, "vibrations": "estimated", "desorption": {"log10_prefactor_per_second_at_250_C": 19.1, "log10_rate_constant_per_second": {"r²SCAN+rVV10": [9.1, 11.0, 12.3], "rev-vdW-DF2": [10.6, 12.2, "at once"], "optB88-vdW": [6.0, 8.5, 10.2], "spread": [4.6, 3.7, null]}}}, "fastest_reaction_by_r²SCAN+rVV10_at_250_C": {"equation": "HfCp(NMe₂)₃ → C₁₁H₂₂HfN₃* + H*, by C–H scission", "doubts": ["Some of these results are doubtful; see the notes after them."], "sort": "scission of one of its C–H bonds", "lengths_at_its_top_Å": {"C–H, parting": 1.65}, "barrier_eV": {"r²SCAN+rVV10": 1.3, "rev-vdW-DF2": 1.27, "optB88-vdW": 1.23, "spread": "0.07 eV (5%)"}, "top_eV": {"r²SCAN+rVV10": 0.35, "rev-vdW-DF2": 0.44, "optB88-vdW": 0.02, "spread": "0.42 eV (120%)"}, "reaction_energy_eV": {"r²SCAN+rVV10": -0.27, "rev-vdW-DF2": -0.01, "optB88-vdW": -0.39, "spread": "0.38 eV (141%)"}, "vibrations": "estimated", "log10_prefactor_per_second_at_250_C": 11.6, "notes_on_the_results": {"doubts": ["By r²SCAN+rVV10 at 250 °C its H could return within a second, so its rate holds only if that H is carried off.", "Its saddle wasn't followed down to the reactants and the products."]}}, "log10_rate_of_the_fastest_reaction_per_site_per_second": {"r²SCAN+rVV10": [-6.2, -5.7, -5.4], "rev-vdW-DF2": [-7.3, -6.6, -6.1], "optB88-vdW": [-2.3, -2.6, -2.7], "spread": [5.0, 4.0, 3.4]}, "other_reactions": [{"equation": "HfCp(NMe₂)₃ → Hf(C₅H₅)(NMe₂)₂* + NMe₂*", "doubts": ["Some of these results are doubtful; see the notes after them."], "r²SCAN+rVV10": {"top_eV": 0.92, "reaction_energy_eV": 0.74}, "notes_on_the_results": {"doubts": ["At 250 °C its product mostly falls back.", "Its saddle wasn't followed down to the reactants and the products.", "The search moved inhibitors by up to 3.3 Å across the face, and the energies include that. No barrier to those moves was calculated, so the layer may block more than this shows."]}}]}}, "precursor_on_a_layer_with_one_molecule_missing": {"W(110)": {"note": "These take the layer as given, though r²SCAN+rVV10 doesn't show it to stay at 150 or 250 or 350 °C.", "cell": "1.48 nm², with 127 atoms in the slab and its layer, 2×2 k-points and a cutoff of 510 eV", "doubts": ["Some of these results are doubtful; see the notes after them."], "not_searched": ["No further reaction was searched, since in the learned potential the precursor reacts freely with the face itself."], "whole_molecule": {"held_by": "bonding of its C to the face's W", "shortest_distances_Å": {"its C to the face's W": 2.15}, "height_of_its_Hf_above_the_undisturbed_layer's_highest_heavy_atom_Å": 0.5, "bader_charge_of_the_bound_molecule_e": -1.05, "binding_energy_eV": {"r²SCAN+rVV10": -2.13, "rev-vdW-DF2": -1.8, "optB88-vdW": -1.89, "spread": "0.33 eV (15%)"}, "vibrations": "estimated", "desorption": {"log10_prefactor_per_second_at_250_C": 21.2, "log10_rate_constant_per_second": {"r²SCAN+rVV10": [-4.8, 0.2, 3.5], "rev-vdW-DF2": [-0.8, 3.4, 6.3], "optB88-vdW": [-1.9, 2.5, 5.5], "spread": [4.0, 3.2, 2.8]}}}, "fastest_reaction_by_r²SCAN+rVV10_at_250_C": {"equation": "HfCp(NMe₂)₃ → C₁₁H₂₂HfN₃* + H*, by C–H scission", "doubts": ["Some of these results are doubtful; see the notes after them."], "sort": "scission of one of its C–H bonds", "lengths_at_its_top_Å": {"C–H, parting": 1.58}, "barrier_eV": {"r²SCAN+rVV10": 0.82, "rev-vdW-DF2": 0.75, "optB88-vdW": 0.75, "spread": "0.07 eV (9%)"}, "top_eV": {"r²SCAN+rVV10": -1.31, "rev-vdW-DF2": -1.05, "optB88-vdW": -1.14, "spread": "0.26 eV (20%)"}, "reaction_energy_eV": {"r²SCAN+rVV10": -2.56, "rev-vdW-DF2": -2.17, "optB88-vdW": -2.28, "spread": "0.39 eV (15%)"}, "vibrations": "estimated", "log10_prefactor_per_second_at_250_C": 13.4, "notes_on_the_results": {"doubts": ["The search moved inhibitors by up to 1.7 Å across the face, and the energies include that. No barrier to those moves was calculated, so the layer may block more than this shows."]}}, "log10_rate_of_the_fastest_reaction_per_site_per_second": {"r²SCAN+rVV10": [3.9, 4.1, 4.0], "rev-vdW-DF2": [4.1, 4.1, 4.0], "optB88-vdW": [4.1, 4.1, 4.0], "spread": [0.2, 0.0, 0.0]}, "notes_on_the_results": {"doubts": ["The search moved inhibitors by up to 1.7 Å across the face, and the energies include that. No barrier to those moves was calculated, so the layer may block more than this shows."]}}}, "comparison": {"about": "These are calculated steps on ideal slabs, and no forecast of whether or where a film grows, even where the methods agree. A rule that we built on such steps called 22 of 50 published cases of selective deposition rightly (44%), where always saying “no selectivity” gets 25. What follows comes from the same states as the rates above. The precursor's uptake is how often an empty site gains it for at least a second. Where the bound molecule stays that long, every collision is assumed to count, less any that a calculated saddle before that state turns back. Otherwise it's the collisions times the chance of its likeliest reaction that leaves its central atom there. It has a range where a product can fall back or carry that atom off, or where the whole molecule, if it ignored its neighbours, would fill most sites but leaves within a second, as the further step that uses that state up takes a second or no time. Where r²SCAN+rVV10 has a by-product leave within that second, its calculated exit is the further step, and gives no range. By our own criterion the inhibitor stays where a lone molecule takes the layer's form within 100 s at 100 Pa, and then can't return to the gas within a second. A form that loses an H to a metal, or an acidic one to a bare metallic nitride's N or a metal's adsorbed O (whose hop to the metal is assumed), stays instead unless it's over 0.2 eV uphill in free energy, with that H adsorbed or gone as H₂ at 0.1 Pa, and always where we lack the H's energy. The layer is then taken to be complete, unless heat removes one of its molecules, or takes one over the top of a scission on a metal (other than a β hydrogen's), within a second, which may only thin it, and the precursor then has no rate. Nor has it where a form that wouldn't last crosses such a top, or loses one of two fragments other than H, sooner than it returns to the gas. Otherwise, where no form stays the surface is taken to be clean, though a few molecules may still break there, and where only another form does, whose layer wasn't calculated, the precursor has no rate. A layer is full by our own cut-off on what a further molecule gains, and a missing molecule's site is as it was before the inhibitor came. Further bonds, cross-links and reactions of a molecule's leftover ligands are left out, and only a few sorts of loss were searched. A form that has given off a by-product is assumed not to return, though on a hydroxylated oxide it might, by taking a neighbouring OH's proton.", "the_inhibitor's_fate": {"W(110)": {"note": "These leave out a possible way of decomposing, which wasn't searched.", "r²SCAN+rVV10": ["thins or decomposes", "thins or decomposes", "thins or decomposes"], "rev-vdW-DF2": ["thins or decomposes", "thins or decomposes", "thins or decomposes"], "optB88-vdW": ["thins or decomposes", "thins or decomposes", "thins or decomposes"]}, "Si₃N₄": {"r²SCAN+rVV10": ["reacts too slowly to stay", "reacts too slowly to stay", "reacts too slowly to stay"], "rev-vdW-DF2": ["reacts too slowly to stay", "reacts too slowly to stay", "reacts too slowly to stay"], "optB88-vdW": ["reacts too slowly to stay", "reacts too slowly to stay", "reacts too slowly to stay"], "HSE06-D3(BJ)": ["reacts too slowly to stay", "reacts too slowly to stay", "reacts too slowly to stay"], "ωB97M-V": ["reacts too slowly to stay", "reacts too slowly to stay", "reacts too slowly to stay"]}}, "log10_of_the_precursor's_uptake_on_W(110)_over_that_on_Si₃N₄": {"without the inhibitor": {"r²SCAN+rVV10": [2.6, 3.7, 4.4], "rev-vdW-DF2": [4.7, 5.4, 5.8], "optB88-vdW": [1.1, 2.4, 3.3], "spread": [3.6, 3.0, 2.5]}}, "at_250_C": {"the inhibitor": "By r²SCAN+rVV10, on W(110) the inhibitor thins or decomposes, and on Si₃N₄ it reacts too slowly to stay. On W(110) heat breaks up a better-held molecule of the layer in very roughly 10^-7 s (C₁₁H₂₆NSi* → C₈H₁₇* + C₃H₉NSi*, -0.1 eV), though its fragments may rejoin. What that leaves can differ from the calculated gap. On W(110) the layer's form comes from a reaction in which its Si–C bond parts, but a lone molecule mostly reacts by scission of one of its C–H bonds, from which no way to that form was calculated.", "without the inhibitor": "By r²SCAN+rVV10, on W(110) the precursor binds by 4.5 eV and stays, and is assumed to be taken up at every collision, which is an upper limit, as any barrier on its way in is left out. On W(110) its bound state already has a bond far longer than in the gas, and so is partly reacted. On Si₃N₄ the precursor is taken up by reacting (N–H* + HfCp(NMe₂)₃ → N–Hf(C₅H₅)(NMe₂)₂* + HNMe₂), at about 10^0 s⁻¹. On Si₃N₄ a reaction whose path wasn't found could be faster. Its calculated uptake is at least tenfold faster on W(110) by all 3 methods. It's over 1 s⁻¹ on both by r²SCAN+rVV10 and optB88-vdW."}}, "run_times": {"about": "Measured hours of all the calculations that this pair draws on, most of which other records share. A card is a GPU.", "programs": ["dft", "dft", "PET-MAD-S 1.6.0", "dft-python", "simple-dftd3 1.7"], "r²SCAN+rVV10": {"core_hours": 3548.75, "card_hours": 0.26}, "rev-vdW-DF2": {"core_hours": 326.51}, "optB88-vdW": {"core_hours": 337.37}, "HSE06-D3(BJ)": {"core_hours": 32.31, "card_hours": 0.06}, "ωB97M-V": {"core_hours": 120.82, "card_hours": 0.11}, "searches, and other runs": {"core_hours": 796.63, "card_hours": 0.23}}}